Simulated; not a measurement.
{"defect": "a vacancy of O", "passivant": "2 F", "place": "1.7 Å into the amorphous SiO₂ from interface 1, amorphous Al₂O₃ under amorphous SiO₂", "stack": "amorphous Al₂O₃ on amorphous SiO₂", "series": ["the passivants of one O vacancy (at O124, a vacancy of O) in a stack of amorphous Al₂O₃ on amorphous SiO₂, by the passivant", "2 F at the O vacancy of amorphous SiO₂ in a stack of amorphous Al₂O₃ on amorphous SiO₂, by its depth at interface 1, amorphous Al₂O₃ under amorphous SiO₂"], "model": "The clean cell has 235 atoms and is 11.0 × 11.0 Å in the plane. It repeats 11 Å of amorphous Al₂O₃ and 13 Å of amorphous SiO₂, with no vacuum. The periodic stack has 11 Å of amorphous Al₂O₃ and 13 Å of amorphous SiO₂, with two abrupt interfaces and no hydrogen. Both glasses were melted and quenched together, with walls to keep their cations from mixing, on the learned potential NEP89, and then annealed on the learned potential PET-MAD, while a restraint kept the layers from polarising along the normal. This one was chosen from 8 that r²SCAN relaxed, by their energies, gaps, built-in fields and odd coordinations. r²SCAN aged it by keeping whichever of 140 local disturbances lowered it, and relaxed its atoms and its period at a fixed area. It is one model of many possible local structures.", "method": "Plane-wave PAW DFT in our DFT code, with waves that fade out about a cutoff of 510 eV and end at 561, the one k-point (¼, ¼, ¼) and 0.01 eV of Gaussian smearing. The meta-GGA r²SCAN and the screened hybrid HSE06 each relaxed all the atoms, at a fixed lattice. The learned potential PET-MAD, which knows no charge, relaxed 48 starts of the bare defect and 56 with the passivant, and proposed their forms. Rough neutral single points, and then the relaxed states' orbitals, suggested which charges could be stable with the Fermi level between about -0.5 and 7.0 eV on HSE06's scale below. No charge past ±4 was tried, nor past ±2 in a cell that differs from the clean one only by an O atom or an added H. r²SCAN relaxed the likeliest forms, and any that were built by rule, with the charge +2, +1 or 0 when bare and +4, +3, +2, +1 or 0 with the passivant. In each charge that the bare defect or the passivated one held, it also relaxed any new form among the lowest two that another learned potential found from those forms and 32 or more distortions. For the bare and the passivated defect that search had two rounds, whose starts and forms are counted together, repeats included. The second had more and other distortions, and handed up to twice as many forms to r²SCAN. HSE06 relaxed the lowest of them, and further starts. Each charge's lowest state was then solved again with a free spin and a search for lower electronic states. A charge counts only if it stays at the defect, and its periodic images are removed by this study's own solution of Komsa and Pasquarello's model for layered dielectrics. The single points are only of the charges that HSE06 holds. So small a cell can't show a shallow level. A layer's band edges are calculated apart, in the same functional on a k-mesh, and lined up by the potential at its inner atoms. They are the bulk material's, and lack a thin layer's confinement, though a monolayer's are those of the lone sheet. A crystal's have r²SCAN's shift from spin–orbit coupling, which nothing else has, and a glass's lie in the tails of its bands. No energy has vibrations or temperature.", "known_errors": "Against 10 measured activation energies of H₂'s reaction with dangling bonds and of the H's loss, with zero-point terms, HSE06 was 0.35 eV off on average (16% of their size). That missed our marks, but beat predicting no change between like cases. The others' mean misses were: HISS 0.36 eV (17%), r²SCAN 0.39 eV (18%). At the Si and Ge of a channel, its barriers counted from H₂ in the gas were on average 0.33 eV too low (21%), and its energies to free an H atom 0.48 eV too high (18%). Some of the measured barriers count from H₂ dissolved in the oxide, which could move that first error by 0.1 eV (6%) either way. Those are all in Si, SiGe, SiC or SiO₂, and no other material's, passivant's or step's energy was checked. r²SCAN's anharmonic X–H stretches were on average 2.6% from 12 measured ones, some of them on free surfaces. That failed our check, as it did no better between like cases than predicting no change. Against 10 measured levels of dangling bonds at Si and SiC under SiO₂, HSE06 was 0.58 eV off on average (28% of the gap). That failed our check, as it did no better between like cases than predicting no change. On Si its +1/0 levels were on average 0.31 eV too low (28%), and its 0/−1 levels 0.13 eV too high (12%). On SiC those of a C adatom over a second-layer C, which may not be the measured centre, were 2.01 eV too high (62%). Against 46 measured levels of main-group defects in bulk crystals, placed in the middle of such stacks' channels, HSE06 gave a value for 43, and was 0.13 eV off on average (7% of the gap). That missed our marks, but beat predicting no change between like cases. Against 24 measured levels of transition metals placed likewise, HSE06 was 0.18 eV off on average (13% of the gap). That passed our check. Against 9 measured levels in insulators, which are less surely assigned, HSE06 gave a value for 7, and was 0.54 eV off on average (8% of the insulator's calculated gap), mostly too low. That missed our marks, but beat predicting no change between like cases. Against 36 measured valence offsets at insulators, HSE06 was 0.73 eV off on average (36% of their size), mostly too low. That missed our marks, but beat predicting no change between like cases. HSE06's isotropic hyperfine couplings were a median of 22% from 9 measured ones. That missed our marks, but beat predicting no change between like cases. A 4×4 k-mesh moved r²SCAN's formation energies of seven defects by up to 0.03 eV (about 1%) in a stack on Si that is 12 Å wide, and a Si vacancy's by 0.18 eV (about 5%) in one of 11 Å. The search for forms had one round unless the method says two, and it can miss a lower one, above all in a glass. After one round, a harder search put some charge over 0.1 eV lower in r²SCAN in 18 of 70 random defects, by 0.55 eV on average (19% of those formation energies) and up to 1.3. After two, a third round did so in 8 of 50 others, by 0.47 eV on average (23% of those formation energies) and up to 1.0. A state with fewer than two unpaired electrons had our DFT code's light search for lower electronic states, and its standard one lowered none of 180 such states. In 139 defects, VASP's r²SCAN levels on the same structures differed by 0.02 eV on average (0.8% of the first layer's HSE06 gap). In 73 cases drawn at random, a wider search from another seed found a passivated form over 0.1 eV lower in r²SCAN for 21, by up to 3.44 eV (74% of its binding energy). In 69 cases, VASP's r²SCAN binding energy on the same structures differed by 0.03 eV on average (0.5%).", "notes": ["The lone interstitial: In HSE06's charge −1 it brings the new bond Si151–F236. Charge +1 is lower in part of the gap, with holes in a new bond between two of the stack's anions beside the F.", "Bare: The defect may have further levels in its own layer's wider gap, since a charge whose orbital lies in the bands of amorphous Al₂O₃ can't be kept on it here.", "With the passivant: In HSE06 these atoms have left their sites in the clean stack, by up to 2.5 Å: in charge +2, +1 and 0, O218. The energies and levels of such a charge include that rearrangement.", "With the passivant: In HSE06's charge +2 the stack's own anions have bonded to each other (O73–O218), which takes two holes. A level that makes such a bond may be the stack's own, and the search reaches it beside only some defects.", "With the passivant: The defect may have further levels in its own layer's wider gap, since a charge whose orbital lies in the bands of amorphous Al₂O₃ can't be kept on it here.", "With the passivant: In charge +2 it lies 0.6 Å into the amorphous SiO₂ from interface 1, amorphous Al₂O₃ under amorphous SiO₂.", "Bare: In a separate study of the same states, a cell of twice the area moved HSE06's level +2/+1 by +0.60 eV (11% of the gap). So the levels aren't converged to better than that."], "conventions": "Edges, levels and orbitals count from each functional's own valence edge of amorphous Al₂O₃, where that layer comes nearest to the bare defect, though a lone interstitial inside that layer counts from the edge at its own place. A built-in field makes that edge vary with depth, which moves any energy that changes the charge. A binding energy is what it takes to remove the passivant, and a reaction energy is negative where passivation gives energy off. An energy at an edge or at mid-gap has the Fermi level there in amorphous Al₂O₃, and each defect in its lowest held charge. Atoms keep their numbers in the clean stack, added ones follow those, and z runs across the layers. Each near atom is at its periodic image nearest the defect, so a bond may cross the cell's edge. An IAO charge is an atom's charge in our DFT code's intrinsic atomic orbitals.", "band_edges_eV": {"HSE06": {"amorphous Al₂O₃": {"valence": 0.0, "conduction": 5.44}, "amorphous SiO₂": {"valence": -0.52, "conduction": 6.95}}, "HISS": {"amorphous Al₂O₃": {"valence": 0.0, "conduction": 6.51}, "amorphous SiO₂": {"valence": -0.52, "conduction": 8.02}}, "TASK": {"amorphous Al₂O₃": {"valence": 0.0, "conduction": 6.12}, "amorphous SiO₂": {"valence": -0.54, "conduction": 7.96}}, "r²SCAN": {"amorphous Al₂O₃": {"valence": 0.0, "conduction": 4.37}, "amorphous SiO₂": {"valence": -0.51, "conduction": 5.85}}}, "binding_energy_eV": {"against 2 free F atoms": {"with both in charge +2": {"HSE06": 6.61, "HISS": 6.73}, "with both in charge +1": {"HSE06": 9.24, "HISS": 9.36, "r²SCAN": 9.95}, "with both in charge 0": {"HSE06": 10.71, "HISS": 11.01, "r²SCAN": 11.33}, "at the valence edge": {"HSE06": 6.61, "HISS": 6.73, "r²SCAN": 7.85}, "at mid-gap": {"HSE06": 10.71, "HISS": 10.77, "r²SCAN": 11.33}, "at the conduction edge": {"HSE06": 10.71, "HISS": 11.01, "r²SCAN": 11.33}}, "against 2 separate atoms of interstitial F, as found at one place 4.7 Å into the amorphous SiO₂": {"at the valence edge, with that as the fluoride ion": {"HSE06": 7.62, "r²SCAN": 6.6}, "at mid-gap, with that as the fluoride ion": {"HSE06": 6.28, "r²SCAN": 5.7}, "at the conduction edge, with that as the fluoride ion": {"HSE06": 0.85, "r²SCAN": 1.33}, "at the valence edge, with that in its lowest charge, which in HSE06 is +1": {"HSE06": 2.97, "r²SCAN": 4.55}}}, "reaction_energy_at_mid-gap_eV": {"exchanging atoms with F₂ molecules": {"HSE06": -9.16, "HISS": -9.47, "r²SCAN": -9.62}, "from 2 HF, giving off H₂": {"HSE06": -3.35, "r²SCAN": -3.99}}, "effect on the gap of amorphous Al₂O₃": {"bare, it has a deep level in the gap; with the passivant, it has a deep level in the gap": ["HSE06", "HISS", "TASK", "r²SCAN"]}, "lowest_held_charges_as_the_Fermi_level_rises_through_that_gap": {"bare": {"HSE06": ["+2", "0"], "HISS": ["+2", "0"], "TASK": ["+2", "0"], "r²SCAN": ["+2", "0"]}, "passivated": {"HSE06": ["+2", "+1", "0"], "HISS": ["+2", "+1", "0"], "TASK": ["+1", "0"], "r²SCAN": ["+1", "0"]}}, "charge_transition_levels_eV": {"bare": {"+2/0": {"HSE06": 2.71, "HISS": 3.37, "TASK": 2.07, "r²SCAN": 1.8}, "+1/0, which are never the lowest together in HSE06": {"HSE06": 2.33, "HISS": 3.07, "TASK": 1.77, "r²SCAN": 1.5}}, "passivated": {"+2/+1": {"HSE06": 0.46, "HISS": 1.05, "TASK": -0.67}, "+1/0": {"HSE06": 0.86, "HISS": 1.41, "TASK": 0.09, "r²SCAN": 0.12}}}, "agreement_of_the_functionals": {"spread_of_the_binding_energy_at_mid-gap": "0.62 eV, or 6% of HSE06's binding energy", "all_give_the_reaction_with_the_elements_one_sign": true}, "bare_at_mid-gap_in_HSE06": [{"charge": "0", "net_spin_moment_mu_B": 0, "atoms": [{"atom": "Si156", "bonds_angstrom": {"O55": 1.619, "O54": 1.633, "O166": 1.633, "Si162": 2.315}, "bond_angles_degrees": [99.6, 102.3, 102.7, 106.0, 110.2, 133.6], "iao_charge": 1.37, "iao_charge_in_the_clean_stack": 1.82}, {"atom": "Si162", "bonds_angstrom": {"O57": 1.614, "O80": 1.627, "O224": 1.669, "Si156": 2.315}, "bond_angles_degrees": [93.1, 103.6, 104.9, 105.0, 117.0, 128.0], "iao_charge": 1.41, "iao_charge_in_the_clean_stack": 1.82}], "distances_across_the_defect_angstrom": {"Si156–Si162": 2.31}, "new_bonds_angstrom": {"Si156–Si162": 2.31}, "largest_move_of_a_host_atom_angstrom": {"within 5 Å": 0.41, "beyond": 0.13}, "localised_orbitals": [{"eV": 0.6, "spin": "both", "filling": 1.0, "share_on_the_near_atoms": 0.91, "largest_shares": {"Si156": 0.24, "Si162": 0.22, "O54": 0.1, "O57": 0.09}}], "included_correction_for_periodic_images_eV": 0.0}], "passivated_in_HSE06": [{"charge": "+2", "net_spin_moment_mu_B": 0, "atoms": [{"atom": "F236", "bonds_angstrom": {"Si156": 1.568}, "iao_charge": -0.51}, {"atom": "F237", "bonds_angstrom": {"Al4": 1.807, "Al23": 1.882}, "bond_angles_degrees": [164.4], "iao_charge": -0.5}, {"atom": "Si156", "bonds_angstrom": {"F236": 1.568, "O55": 1.592, "O54": 1.616, "O166": 1.623}, "bond_angles_degrees": [100.9, 104.9, 107.3, 110.8, 115.6, 115.8], "iao_charge": 1.89, "iao_charge_in_the_clean_stack": 1.82}, {"atom": "Si162", "bonds_angstrom": {"O57": 1.581, "O80": 1.587, "O224": 1.621, "O128": 1.737}, "bond_angles_degrees": [102.1, 102.3, 106.7, 107.1, 108.8, 127.3], "iao_charge": 1.83, "iao_charge_in_the_clean_stack": 1.82}, {"atom": "Al4", "bonds_angstrom": {"O171": 1.719, "F237": 1.807, "O178": 1.89, "O207": 1.901, "O224": 2.0}, "iao_charge": 1.41, "iao_charge_in_the_clean_stack": 1.36}, {"atom": "O218", "bonds_angstrom": {"O73": 1.515, "Al33": 1.791, "Al45": 2.064}, "bond_angles_degrees": [65.8, 71.8, 117.2], "iao_charge": -0.46, "iao_charge_in_the_clean_stack": -0.89}, {"atom": "Al8", "bonds_angstrom": {"O116": 1.828, "O118": 1.845, "O125": 1.87, "O207": 1.881, "O77": 1.998}, "iao_charge": 1.33, "iao_charge_in_the_clean_stack": 1.31}, {"atom": "O178", "bonds_angstrom": {"Al13": 1.796, "Al52": 1.812, "Al4": 1.89}, "bond_angles_degrees": [92.7, 126.5, 140.1], "iao_charge": -0.89, "iao_charge_in_the_clean_stack": -0.91}], "distances_across_the_defect_angstrom": {"Si156–Si162": 4.0}, "new_bonds_angstrom": {"Al4–F237": 1.81, "Al13–O178": 1.8, "Al23–F237": 1.88, "Al33–O218": 1.79, "Al45–O218": 2.06, "O73–O218": 1.51, "O128–Si162": 1.74, "Si156–F236": 1.57}, "broken_bonds_angstrom": {"Al4–O218": 4.06, "Al8–O178": 3.11, "Al13–O218": 3.0, "Al23–O218": 3.14, "Al47–O116": 2.89}, "largest_move_of_a_host_atom_angstrom": {"within 5 Å": 2.47, "beyond": 0.35}, "included_correction_for_periodic_images_eV": 0.39}, {"charge": "+1", "net_spin_moment_mu_B": 1, "atoms": [{"atom": "F236", "bonds_angstrom": {"Si156": 1.568}, "iao_charge": -0.52}, {"atom": "F237", "bonds_angstrom": {"Al4": 1.801, "Al23": 1.858}, "bond_angles_degrees": [168.6], "iao_charge": -0.5}, {"atom": "Si156", "bonds_angstrom": {"F236": 1.568, "O55": 1.596, "O54": 1.609, "O166": 1.62}, "bond_angles_degrees": [101.3, 103.8, 108.2, 111.9, 114.5, 115.7], "iao_charge": 1.89, "iao_charge_in_the_clean_stack": 1.82}, {"atom": "Si162", "bonds_angstrom": {"O57": 1.578, "O80": 1.595, "O224": 1.622, "O128": 1.736}, "bond_angles_degrees": [102.3, 102.7, 107.8, 109.2, 110.3, 122.4], "iao_charge": 1.82, "iao_charge_in_the_clean_stack": 1.82}, {"atom": "O218", "bonds_angstrom": {"Al13": 1.901, "Al33": 1.919}, "bond_angles_degrees": [155.8], "iao_charge": -0.53, "iao_charge_in_the_clean_stack": -0.89}, {"atom": "Al4", "bonds_angstrom": {"O171": 1.72, "F237": 1.801, "O178": 1.851, "O207": 1.919, "O224": 1.973}, "iao_charge": 1.4, "iao_charge_in_the_clean_stack": 1.36}, {"atom": "Al8", "bonds_angstrom": {"O116": 1.841, "O118": 1.845, "O125": 1.853, "O207": 1.873, "O77": 2.036}, "iao_charge": 1.33, "iao_charge_in_the_clean_stack": 1.31}, {"atom": "O178", "bonds_angstrom": {"Al52": 1.79, "Al4": 1.851, "Al13": 1.879}, "bond_angles_degrees": [92.2, 123.3, 144.4], "iao_charge": -0.89, "iao_charge_in_the_clean_stack": -0.91}], "distances_across_the_defect_angstrom": {"Si156–Si162": 3.99}, "new_bonds_angstrom": {"Al4–F237": 1.8, "Al13–O178": 1.88, "Al23–F237": 1.86, "Al33–O218": 1.92, "O128–Si162": 1.74, "Si156–F236": 1.57}, "broken_bonds_angstrom": {"Al4–O218": 3.27, "Al8–O178": 3.04, "Al23–O218": 2.92, "Al47–O116": 2.82}, "largest_move_of_a_host_atom_angstrom": {"within 5 Å": 1.78, "beyond": 0.47}, "hirshfeld_spins": {"O218": 0.69, "O73": 0.22}, "hyperfine_couplings_MHz": [{"atom": "O218", "isotope": "O-17", "isotropic": -51.9, "principal_values": [-286.0, 64.8, 65.6]}, {"atom": "O73", "isotope": "O-17", "isotropic": -23.2, "principal_values": [-106.9, 18.4, 18.8]}, {"atom": "Al33", "isotope": "Al-27", "isotropic": -26.5, "principal_values": [-27.8, -26.6, -25.2]}, {"atom": "F237", "isotope": "F-19", "isotropic": 1.2, "principal_values": [-9.4, -8.8, 21.8]}], "localised_orbitals": [{"eV": 1.89, "spin": "down", "filling": 0.0, "share_on_the_near_atoms": 0.69, "largest_shares": {"O218": 0.66, "O73": 0.21}}], "included_correction_for_periodic_images_eV": 0.15}, {"charge": "0", "net_spin_moment_mu_B": 0, "atoms": [{"atom": "F236", "bonds_angstrom": {"Si156": 1.568}, "iao_charge": -0.52}, {"atom": "F237", "bonds_angstrom": {"Al4": 1.807, "Al23": 1.853}, "bond_angles_degrees": [171.5], "iao_charge": -0.5}, {"atom": "Si156", "bonds_angstrom": {"F236": 1.568, "O55": 1.597, "O54": 1.608, "O166": 1.617}, "bond_angles_degrees": [101.8, 103.6, 108.4, 112.1, 113.7, 115.8], "iao_charge": 1.89, "iao_charge_in_the_clean_stack": 1.82}, {"atom": "Si162", "bonds_angstrom": {"O57": 1.577, "O80": 1.6, "O224": 1.615, "O128": 1.74}, "bond_angles_degrees": [102.8, 103.8, 106.9, 109.8, 111.6, 120.3], "iao_charge": 1.82, "iao_charge_in_the_clean_stack": 1.82}, {"atom": "Al4", "bonds_angstrom": {"O171": 1.728, "F237": 1.807, "O178": 1.826, "O207": 1.93, "O224": 1.949}, "iao_charge": 1.39, "iao_charge_in_the_clean_stack": 1.36}, {"atom": "O218", "bonds_angstrom": {"Al13": 1.817, "Al33": 1.842, "Al45": 2.01}, "bond_angles_degrees": [87.0, 117.6, 149.8], "iao_charge": -0.9, "iao_charge_in_the_clean_stack": -0.89}, {"atom": "Al8", "bonds_angstrom": {"O116": 1.834, "O125": 1.836, "O118": 1.851, "O207": 1.865, "O77": 2.021}, "iao_charge": 1.33, "iao_charge_in_the_clean_stack": 1.31}, {"atom": "O178", "bonds_angstrom": {"Al52": 1.773, "Al4": 1.826, "Al13": 1.915}, "bond_angles_degrees": [91.8, 122.1, 145.5], "iao_charge": -0.91, "iao_charge_in_the_clean_stack": -0.91}], "distances_across_the_defect_angstrom": {"Si156–Si162": 3.99}, "new_bonds_angstrom": {"Al4–F237": 1.81, "Al5–O89": 2.08, "Al13–O178": 1.92, "Al23–F237": 1.85, "Al30–O72": 2.09, "Al33–O218": 1.84, "Al45–O218": 2.01, "Al51–O73": 1.93, "O128–Si162": 1.74, "Si156–F236": 1.57}, "broken_bonds_angstrom": {"Al4–O218": 3.51, "Al8–O178": 3.05, "Al23–O218": 3.08, "Al47–O116": 2.81, "Al51–O114": 2.49}, "largest_move_of_a_host_atom_angstrom": {"within 5 Å": 2.1, "beyond": 0.69}, "included_correction_for_periodic_images_eV": 0.0, "near_atoms_angstrom": {"O224": [-0.35, 0.88, -1.39], "F236": [1.16, -0.97, 1.01], "Si162": [0.91, 1.5, -0.6], "O80": [0.51, 1.8, 0.92], "O171": [-1.99, 0.97, 0.78], "Al4": [-2.18, 0.45, -0.85], "O57": [2.25, 0.73, -0.94], "Si156": [1.02, -2.38, 0.33], "O166": [-0.59, -2.56, 0.29], "O178": [-1.75, -0.99, -1.88], "Al13": [-0.73, 0.09, -3.09], "O54": [1.58, -2.49, -1.17], "O128": [1.15, 3.05, -1.37], "F237": [-2.43, 1.87, -1.95], "Al52": [-2.07, -2.71, -2.2], "O55": [1.51, -3.59, 1.25], "O121": [3.68, -1.87, 0.65], "O207": [-4.05, 0.01, -1.05], "O218": [-2.0, 0.33, -4.36], "O98": [-0.99, 3.78, -2.89], "O118": [4.4, -1.31, -1.81], "O196": [-4.43, 2.52, -0.28], "Al23": [-2.66, 3.14, -3.28], "O116": [-3.66, -2.59, -2.89], "Al8": [-4.77, -1.39, -2.05], "O77": [-4.93, -2.55, -0.41], "O58": [-4.13, 2.12, -3.68], "O94": [-3.23, 4.61, -2.46], "Al33": [-3.16, 1.44, -5.25], "O125": [-4.99, -0.83, -3.79], "Al45": [-1.79, -0.67, -6.09]}}], "higher_forms_with_the_passivant": {"charge +1": {"r²SCAN": [{"eV_higher": 2.39, "net_spin_moment_mu_B": 1, "new_bonds_angstrom": {"Al38–F237": 2.09, "Si156–F236": 1.61, "Si162–F236": 2.07, "Si162–F237": 1.72}}]}, "charge 0": {"r²SCAN": [{"eV_higher": 2.08, "net_spin_moment_mu_B": 0, "new_bonds_angstrom": {"Si156–F236": 1.59, "Si162–F237": 1.66}}, {"eV_higher": 2.13, "net_spin_moment_mu_B": 0, "new_bonds_angstrom": {"Si156–F237": 1.66, "Si162–F236": 1.62, "Si162–F237": 1.87}}, {"eV_higher": 2.35, "net_spin_moment_mu_B": 0, "new_bonds_angstrom": {"Al6–F237": 1.74, "Si156–F236": 1.7, "Si162–F236": 1.77}, "broken_bonds_angstrom": {"Al6–O86": 2.96}}]}}, "charges_tried_and_not_held_with_the_passivant": {"r²SCAN": {"+4": "a hole lay in the stack's own filled states, wholly or in part", "+3": "a hole lay in the stack's own filled states, wholly or in part"}}, "run_times": ["r²SCAN relaxation in our DFT code, 34 runs (234 to 236 atoms): 40 to 576 s each on 16 vCPUs (AMD EPYC, AMD EPYC 9755, AMD EPYC 9R45, Intel Xeon, Intel Xeon 6975P-C, Intel Xeon Platinum 8259CL).", "search of the defect's forms with the learned potential PET-MAD, 6 runs (234 to 236 atoms): 265 to 594 s each on 16 vCPUs (AMD EPYC, Intel Xeon).", "r²SCAN single point with a search for lower states in our DFT code, 6 runs (234 to 236 atoms): 67 to 219 s each on 16 vCPUs (AMD EPYC, AMD EPYC 9755, Intel Xeon).", "r²SCAN rough single points on the proposed forms in our DFT code, 16 runs (234 to 236 atoms): 38 to 254 s each on 16 vCPUs (AMD EPYC, AMD EPYC 9755, Intel Xeon, Intel Xeon 6975P-C, Intel Xeon Platinum 8375C).", "relaxations with a learned potential, and not DFT, 15 runs (234 to 236 atoms): 7 to 18 s each on one shared H100.", "HSE06 relaxation in our DFT code (235 atoms): 16 s on one H200.", "HSE06 single point with a search for lower states in our DFT code (235 atoms): 25 s on one H200.", "HSE06 relaxation in our DFT code, 6 runs (234 to 236 atoms): 198 to 1,827 s each on 16 vCPUs (AMD EPYC, Intel Xeon).", "HSE06 single point with a search for lower states in our DFT code, 6 runs (234 to 236 atoms): 680 to 2,341 s each on 16 vCPUs (AMD EPYC, Intel Xeon).", "HISS single point with a search for lower states in our DFT code, 3 runs (234 atoms): 890 to 1,300 s each on 16 vCPUs (Intel Xeon).", "HISS single point with a search for lower states in our DFT code (235 atoms): 36 s on one H200.", "TASK single point with a search for lower states in our DFT code, 4 runs (234 to 235 atoms): 71 to 234 s each on 16 vCPUs (AMD EPYC, Intel Xeon).", "r²SCAN relaxation in our DFT code, 31 runs (235 to 236 atoms): 10 to 30 s each on one H100.", "r²SCAN single point with a search for lower states in our DFT code, 2 runs (236 atoms): 10 to 12 s each on one H100.", "HSE06 relaxation in our DFT code, 3 runs (236 atoms): 13 to 27 s each on one H100.", "HSE06 single point with a search for lower states in our DFT code, 3 runs (236 atoms): 25 to 32 s each on one H100.", "HISS single point with a search for lower states in our DFT code, 3 runs (236 atoms): 39 to 45 s each on one H100.", "TASK single point with a search for lower states in our DFT code, 3 runs (236 atoms): 10 to 11 s each on one H100."]}